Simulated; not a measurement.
{"formula": "KMnAs", "space_group": "P4/nmm", "property": "phonon spectrum", "method": {"name": "harmonic phonons by finite displacements in r²SCAN+rVV10", "program": "The DFT code for the forces and phonopy 4.13 for the interpolation, with our own scripts for the force constants and sums", "known_error": "In our tests of r²SCAN on magnetic insulators, mostly with a U, the highest optical frequency at Γ, without any longitudinal shift, was typically 1% from the measured one and at worst 35% (17 crystals), and the entropy, which lacks the spins' part, up to 22% too low (4)."}, "notes": ["The force constants are from frozen waves at 6 distinct wavevectors, on a superlattice that is at least 8 Å across.", "The LO–TO splitting is from Born charges and ε∞ found by perturbation theory with PBEsol+U, on the crystal as relaxed in PBEsol+U, with a U of 3.9 eV on Mn, so the longitudinal modes and the highest frequency are less sure than the rest.", "The optical frequencies at Γ are without the shift of the longitudinal modes.", "On a superlattice under 10 Å across the displacements may be off by 5% or more, since it has few of the long waves on which they rest.", "The sums over the modes are given whether or not the crystal survives to each temperature, and leave out anharmonicity, thermal expansion and the spins' part.", "An instability between the calculated wavevectors could be missed, as could a weak one to a uniform strain.", "The Debye temperature is that of a Debye spectrum with the same mean frequency, and can lie far from the usual one, which rests on the sound waves.", "The dispersion's lines are in the reciprocal axes of the conventional cell, and run from Γ up to the wave that doubles the primitive cell. A point with * is interpolated, which is least sure for the lowest branches, and can make a real mode imaginary. At ζ = 0 the longitudinal modes have their shift for that direction. On a superlattice under 10 Å across, a low mode with * can be off by half or more, as one was in our test of HfVGe.", "The remaining notes are on the crystal's structure and ground state.", "Without a U, the gap in r²SCAN+rVV10 of a compound with moments on an open d shell can be several times too narrow.", "r²SCAN+rVV10 can choose the wrong magnetic order, or give one to a crystal that really has none."], "structure": {"origin_choice": 2, "cell": {"a": 4.328, "c": 7.751}, "sites": [["K", "2c", 0.25, 0.25, 0.3547], ["Mn", "2a", 0.75, 0.25, 0], ["As", "2c", 0.25, 0.25, 0.8152]], "relaxed_in": "r²SCAN+rVV10", "starting_structure": "a calculated one from the Materials Project"}, "values": {"has_imaginary_modes": false, "highest_frequency_cm-1": 238, "optical_frequencies_at_gamma_cm-1": [102, 102, 122, 122, 131, 131, 134, 137, 162, 168, 202, 202, 205, 205, 233], "highest_longitudinal_frequency_at_gamma_cm-1": 238, "frequencies_at_zone_boundary_cm-1": {"Z": [28, 28, 54, 91, 91, 120, 124, 124, 133, 133, 151, 162, 178, 203, 203, 204, 204, 237], "R": [80, 80, 95, 95, 108, 108, 116, 116, 152, 152, 162, 162, 184, 184, 202, 202, 216, 216], "X": [86, 86, 94, 94, 116, 116, 117, 117, 142, 142, 157, 157, 186, 186, 201, 201, 217, 217], "A": [99, 99, 109, 109, 113, 113, 137, 137, 137, 137, 155, 155, 172, 172, 200, 200, 221, 221], "M": [104, 104, 112, 112, 115, 115, 126, 126, 137, 137, 155, 155, 174, 174, 199, 199, 222, 222]}, "dispersion_cm-1": {"(ζ, 0, 0)": {"ζ = 0": [0, 0, 0, 102, 102, 122, 126, 131, 131, 134, 137, 162, 168, 202, 205, 205, 233, 234], "ζ = 1/8*": [25, 28, 42, 102, 106, 118, 121, 126, 129, 142, 144, 162, 166, 202, 204, 205, 231, 232], "ζ = 1/4*": [50, 54, 78, 104, 108, 112, 120, 124, 132, 144, 149, 164, 168, 200, 202, 203, 225, 227], "ζ = 3/8*": [72, 76, 91, 104, 109, 117, 118, 121, 133, 146, 151, 162, 177, 194, 201, 202, 219, 221], "ζ = 1/2": [86, 86, 94, 94, 116, 116, 117, 117, 142, 142, 157, 157, 186, 186, 201, 201, 217, 217]}, "(ζ, ζ, 0)": {"ζ = 0": [0, 0, 0, 102, 102, 122, 126, 131, 131, 134, 137, 162, 168, 202, 205, 205, 233, 234], "ζ = 1/8*": [35, 40, 57, 106, 107, 116, 120, 122, 133, 142, 148, 160, 164, 202, 203, 206, 229, 231], "ζ = 1/4*": [66, 74, 90, 107, 118, 119, 125, 126, 139, 140, 144, 156, 165, 192, 203, 207, 220, 225], "ζ = 3/8*": [91, 97, 101, 108, 116, 125, 130, 130, 132, 146, 149, 154, 167, 181, 201, 202, 220, 222], "ζ = 1/2": [104, 104, 112, 112, 115, 115, 126, 126, 137, 137, 155, 155, 174, 174, 199, 199, 222, 222]}, "(0, 0, ζ)": {"ζ = 0": [0, 0, 0, 102, 102, 122, 122, 131, 131, 137, 160, 162, 168, 202, 202, 205, 205, 238], "ζ = 1/8*": [10, 10, 19, 100, 100, 122, 122, 131, 131, 135, 157, 162, 171, 202, 202, 205, 205, 238], "ζ = 1/4*": [19, 19, 36, 96, 96, 124, 124, 130, 132, 132, 154, 162, 174, 203, 203, 205, 205, 238], "ζ = 3/8*": [26, 26, 49, 93, 93, 123, 124, 124, 133, 133, 152, 162, 177, 203, 203, 205, 205, 238], "ζ = 1/2": [28, 28, 54, 91, 91, 120, 124, 124, 133, 133, 151, 162, 178, 203, 203, 204, 204, 237]}}, "density_of_states": {"bin_width_cm-1": 20, "percent_of_modes": [0, 1, 3, 4, 8, 18, 16, 15, 9, 4, 16, 7]}, "mean_frequency_cm-1": 145, "mean_frequency_by_element_cm-1": {"K": 125, "Mn": 165, "As": 146}, "debye_temperature_of_the_mean_frequency_K": 278, "widest_gap_cm-1": 0, "zero_point_energy_meV_per_atom": 27.0, "vibrational_free_energy_meV_per_atom": {"50 K": 26, "100 K": 22, "200 K": 1, "298 K": -31, "600 K": -173, "1000 K": -422}, "vibrational_entropy_J_per_K_mol_atoms": {"50 K": 3.6, "100 K": 12.6, "200 K": 26.7, "298 K": 36.0, "600 K": 53.1, "1000 K": 65.7}, "isochoric_heat_capacity_J_per_K_mol_atoms": {"50 K": 8.1, "100 K": 17.4, "200 K": 22.6, "298 K": 23.9, "600 K": 24.7, "1000 K": 24.8}, "isochoric_specific_heat_at_298_K_J_per_g_K": 0.424, "mean_on_site_force_constant_N_per_m": {"K": 38, "Mn": 96, "As": 106}, "rms_displacement_along_one_axis_at_298_K_Å": {"K": 0.125, "Mn": 0.099, "As": 0.096}, "rms_displacement_along_one_axis_at_0_K_Å": {"K": 0.061, "Mn": 0.047, "As": 0.043}, "rms_displacement_by_axis_at_298_K_Å": {"K": {"c": 0.124, "perpendicular to c": 0.126}, "Mn": {"c": 0.104, "perpendicular to c": 0.096}, "As": {"c": 0.102, "perpendicular to c": 0.093}}}, "ground_state": {"method": "r²SCAN+rVV10", "program": "dft", "energy_above_hull_meV_per_atom": 0, "magnetic_order": "antiferromagnetic"}, "notes_on_the_results": {"notes": ["The zone's boundary is listed only where a wave doubles the cell. The softest mode there has 48% of its kinetic energy on As, 36% on Mn and 16% on K, and moves the atoms mostly perpendicular to c.", "The spectrum has no gap wider than 6 cm⁻¹.", "The forces are those of its calculated antiferromagnetic order at 0 K."]}, "run_times": {"this_property": ["r²SCAN+rVV10 single point (12 atoms, 72 k-points, spin-polarised): 21 s on 4 vCPUs (AMD EPYC).", "r²SCAN+rVV10 single point, 19 runs (spin-polarised): from 12 s (12 atoms, 72 k-points) to 31 s (24 atoms, 36 k-points) on 16 vCPUs (AMD EPYC), summing to 6.8 min.", "PBEsol+U single point, 2 runs (12 atoms, spin-polarised): 8 s (32 k-points) and 19 s (144 k-points) on 4 vCPUs (AMD EPYC).", "PBEsol+U relaxation (12 atoms, 32 k-points, spin-polarised, 5 steps): 15 s on 4 vCPUs (AMD EPYC).", "PBEsol+U single point with band energies (12 atoms, 144 k-points, bands at 42 k-points, spin-polarised): 11 s on 16 vCPUs (AMD EPYC).", "PBEsol+U single point with band energies (12 atoms, 144 k-points, bands at 3 k-points, spin-polarised): 18 s on 4 vCPUs (AMD EPYC).", "PBEsol+U DFPT permittivity and Born charges with their ground state (12 atoms, 72 k-points, 1,536-point k-mesh for the field's response in a reduced basis, spin-polarised): 4.9 min on 16 vCPUs (AMD EPYC).", "phonopy, phonon spectrum and thermal properties from given force constants (6 atoms): 2 s on 4 vCPUs (AMD EPYC).", "phonopy, phonon density of states from given force constants (6 atoms): 3 s on 4 vCPUs (AMD EPYC).", "phonopy, phonon dispersion from given force constants (6 atoms): 2 s on 4 vCPUs (AMD EPYC).", "Together these used 3.3 vCPU-hours."]}}